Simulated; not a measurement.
{"formula": "Ta5RhPt4", "space_group": "P4/mmm", "property": "relaxed structure and formation energy", "method": {"name": "r²SCAN", "program": "dft", "known_error": "On alloys and other crystals with few anions or none in our tests, it missed measured formation enthalpies by 0.05 eV per atom and volumes by 1.5% on average. Its competing phases and elements may have used any of our builds. Put on one zero, their energies agreed within 0.13 meV per atom in nine of ten, but about one magnetic run in fifty ended in another state."}, "notes": ["A learned potential took the relaxation's first steps, and DFT finished it. No distortion of lower symmetry was looked for, except any that an order of spins or orbitals brings, so the crystal may be unstable against one.", "The values with spin–orbit coupling rest on a further run, with no atom moved. All the others leave it out.", "The hull is built from a list of measured and predicted phases of these elements, in the same method. Most of those were relaxed by a learned potential and then loosely by DFT, which in a few left the potential's cell as it was.", "In our tests the cohesive energies of 22 transition metals missed by 0.4 eV per atom on average, and a compound carries its elements' errors in proportion.", "The states at the Fermi level are averaged over about 0.1 eV.", "A label such as Ta1 counts that element's sites, in the structure's order.", "The formation energy is relative to bcc Ta, fcc Rh and fcc Pt.", "Our list of phases has no other structure of this formula, so none was compared."], "values": {"formation_energy_eV_per_atom": -0.652, "energy_above_hull_meV_per_atom": 17, "cohesive_energy_eV_per_atom": 7.45, "band_gap_eV": 0.0, "states_at_fermi_level_per_eV_per_atom": 0.59, "unenhanced_sommerfeld_coefficient_mJ_per_K2_per_mol_of_atoms": 1.38, "density_g_per_cm3": 18.53, "volume_Å3_per_atom": 16.02, "magnetic_order": "none", "formation_energy_with_spin_orbit_eV_per_atom": -0.65, "band_gap_with_spin_orbit_eV": 0.0, "states_at_fermi_level_with_spin_orbit_per_eV_per_atom": 0.59, "dimensions_of_bonding": 3, "is_polar": false, "nearest_neighbours_Å": {"Ta–Rh": 2.77, "Pt–Pt": 2.81, "Ta–Ta": 2.81}, "neighbours": {"Ta1": "4 Ta at 2.81 Å and 8 Pt at 2.85 Å [cuboctahedron]", "Ta2": "4 Ta at 2.81 Å and 8 Pt (4 at 2.84 and 4 at 2.86 Å) [cuboctahedron]", "Ta3": "4 Rh at 2.77 Å, 4 Ta at 2.81 Å and 4 Pt at 2.87 Å [cuboctahedron]", "Rh": "8 Ta at 2.77 Å and 4 Rh at 2.81 Å [cuboctahedron]", "Pt1": "4 Pt at 2.81 Å and 8 Ta (4 at 2.85 and 4 at 2.86 Å) [cuboctahedron]", "Pt2": "4 Pt at 2.81 Å and 8 Ta (4 at 2.84 and 4 at 2.87 Å) [cuboctahedron]"}, "lowest_mixture_of_other_formulas": [{"formula": "Ta6RhPt5", "space_group": "Immm", "share_of_atoms": 0.6, "formation_energy_eV_per_atom": -0.673, "structure_is_by_analogy": true}, {"formula": "Ta4RhPt3", "space_group": "C2/m", "share_of_atoms": 0.4, "formation_energy_eV_per_atom": -0.663, "structure_is_by_analogy": true}], "energy_above_that_mixture_meV_per_atom": 17}, "structure": {"cell": {"a": 2.81, "c": 20.286}, "sites": [["Ta", "1a", 0, 0, 0], ["Ta", "2g", 0, 0, 0.202], ["Ta", "2g", 0, 0, 0.4046], ["Rh", "1d", 0.5, 0.5, 0.5], ["Pt", "2h", 0.5, 0.5, 0.1009], ["Pt", "2h", 0.5, 0.5, 0.3022]], "relaxed_in": "r²SCAN", "before_relaxation": {"source": "a calculated one from the Alexandria database", "space_group": "P4/mmm", "cell": {"a": 2.83, "c": 20.393}, "sites": [["Ta", "1a", 0, 0, 0], ["Ta", "2g", 0, 0, 0.2019], ["Ta", "2g", 0, 0, 0.4043], ["Rh", "1d", 0.5, 0.5, 0.5], ["Pt", "2h", 0.5, 0.5, 0.1008], ["Pt", "2h", 0.5, 0.5, 0.3018]]}}, "notes_on_the_results": {"notes": ["The relaxed crystal is itself among the listed phases, one from Alexandria.", "No lower state came from starting with parallel or opposed spins."]}, "run_times": {"relaxation_and_ground_state": ["The learned potential PET-MAD, first guess at the structure, which DFT may not use (10 atoms): 16 s on 4 vCPUs (AMD EPYC).", "r²SCAN single point, 10 runs: from 9 s (10 atoms, 196 k-points, light settings) to 39 s (20 atoms, 98 k-points, spin-polarised, light settings) on 4 vCPUs (AMD EPYC), summing to 3.3 min.", "r²SCAN single point, 3 runs (20 atoms, spin-polarised, light settings): from 13 s (98 k-points) to 17 s (121 k-points) on 16 vCPUs (AMD EPYC), summing to 46 s.", "r²SCAN relaxation (10 atoms, 242 k-points, 5 steps): 24 s on 4 vCPUs (AMD EPYC).", "r²SCAN relaxation (10 atoms, 676 k-points, 4 steps): 11 s on 16 vCPUs (AMD EPYC).", "r²SCAN single point with band energies (10 atoms, 288 k-points, bands at 155 k-points): 12 s on 16 vCPUs (AMD EPYC).", "r²SCAN single point with density of states (10 atoms, 100 k-points, 800-point k-mesh for the density of states): 17 s on 4 vCPUs (AMD EPYC).", "r²SCAN+SOC single point with density of states (10 atoms, 100 k-points, 800-point k-mesh for the density of states): 18 s on 16 vCPUs (AMD EPYC).", "Together these used 40 vCPU-minutes."]}}